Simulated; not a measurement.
{"formula": "ScAu2Zn2", "space_group": "I4/mmm", "property": "relaxed structure and formation energy", "method": {"name": "r²SCAN", "program": "our DFT code", "known_error": "On alloys and other crystals with few anions or none in our tests, it missed measured formation enthalpies by 0.05 eV per atom and volumes by 1.5% on average. Its competing phases and elements may have used any of our builds. Put on one zero, their energies agreed within 0.13 meV per atom in nine of ten, but about one magnetic run in fifty ended in another state."}, "notes": ["A learned potential took the relaxation's first steps, and DFT finished it. No distortion of lower symmetry was looked for, except any that an order of spins or orbitals brings, so the crystal may be unstable against one.", "The values with spin–orbit coupling rest on a further run, with no atom moved. All the others leave it out. In our tests on six compounds, our DFT code and VASP differed by 0.01 eV per atom on average in the coupling's effect on the formation energy.", "The hull is built from a list of measured and predicted phases of these elements, in the same method. Most of those were relaxed by a learned potential and then loosely by DFT, which in a few left the potential's cell as it was.", "In our tests the cohesive energies of 22 transition metals missed by 0.4 eV per atom on average, and a compound carries its elements' errors in proportion.", "The states at the Fermi level are averaged over about 0.1 eV.", "The formation energy is relative to hcp Sc (ferromagnetic in r²SCAN, unlike the real metal; the moments lower that metal by about 40 meV per Sc atom), fcc Au and hcp Zn.", "Our list of phases has no other structure of this formula, so none was compared."], "structure": {"cell": {"a": 3.688, "c": 13.05}, "sites": [["Sc", "2a", 0, 0, 0], ["Au", "4e", 0, 0, 0.3959], ["Zn", "4d", 0, 0.5, 0.25]], "relaxed_in": "r²SCAN", "before_relaxation": {"source": "a calculated one from the Open Quantum Materials Database", "space_group": "I4/mmm", "cell": {"a": 3.745, "c": 12.96}, "sites": [["Sc", "2a", 0, 0, 0], ["Au", "4e", 0, 0, 0.3959], ["Zn", "4d", 0, 0.5, 0.25]]}}, "values": {"formation_energy_eV_per_atom": -0.495, "energy_above_hull_meV_per_atom": 52, "cohesive_energy_eV_per_atom": 3.26, "band_gap_eV": 0.0, "states_at_fermi_level_per_eV_per_atom": 0.37, "unenhanced_sommerfeld_coefficient_mJ_per_K2_per_mol_of_atoms": 0.86, "density_g_per_cm3": 10.66, "volume_Å3_per_atom": 17.75, "magnetic_order": "none", "formation_energy_with_spin_orbit_eV_per_atom": -0.52, "band_gap_with_spin_orbit_eV": 0.0, "states_at_fermi_level_with_spin_orbit_per_eV_per_atom": 0.36, "dimensions_of_bonding": 3, "is_polar": false, "nearest_neighbours_Å": {"Zn–Zn": 2.61, "Au–Zn": 2.65, "Sc–Au": 2.94}, "neighbours": {"Sc": "8 Au at 2.94 Å and 4 Sc at 3.69 Å", "Au": "4 Zn at 2.65 Å, 1 Au at 2.72 Å and 4 Sc at 2.94 Å", "Zn": "4 Zn at 2.61 Å and 4 Au at 2.65 Å"}, "shortest_distances_of_other_pairs_Å": {"Sc–Zn": 3.75}, "lowest_mixture_of_other_formulas": [{"formula": "ScAu2", "space_group": "I4/mmm", "share_of_atoms": 0.517, "formation_energy_eV_per_atom": -0.874, "structure_is_from": "the Materials Project"}, {"formula": "Sc2Zn17", "space_group": "R-3m", "share_of_atoms": 0.262, "formation_energy_eV_per_atom": -0.212, "structure_is_by_analogy": true}, {"formula": "AuZn3", "space_group": "Pm-3n", "share_of_atoms": 0.221, "formation_energy_eV_per_atom": -0.18, "structure_is_from": "the Materials Project"}], "energy_above_that_mixture_meV_per_atom": 52}, "notes_on_the_results": {"notes": ["No lower state came from starting with parallel or opposed spins."]}, "run_times": {"relaxation_and_ground_state": ["The learned potential PET-MAD, first guess at the structure, which DFT may not use (5 atoms): 11 s on 4 vCPUs (AMD EPYC).", "Our DFT code, r²SCAN single point, 10 runs: from 6 s (5 atoms, 392 k-points, light settings) to 44 s (10 atoms, 200 k-points, spin-polarised, light settings) on 4 vCPUs (Intel Xeon), summing to 2.9 min.", "Our DFT code, r²SCAN single point (10 atoms, 288 k-points, spin-polarised, light settings): 19 s on 16 vCPUs (Intel Xeon).", "Our DFT code, r²SCAN relaxation (5 atoms, 400 k-points, 5 steps): 19 s on 4 vCPUs (Intel Xeon).", "Our DFT code, r²SCAN relaxation (5 atoms, 1,125 k-points, 4 steps): 7 s on 16 vCPUs (Intel Xeon).", "Our DFT code, r²SCAN single point with band energies (5 atoms, 512 k-points, bands at 223 k-points): 27 s on 4 vCPUs (Intel Xeon).", "Our DFT code, r²SCAN single point with density of states (5 atoms, 243 k-points, 1,944-point k-mesh for the density of states): 11 s on 4 vCPUs (Intel Xeon).", "Our DFT code, r²SCAN+SOC single point with density of states (5 atoms, 243 k-points, 1,944-point k-mesh for the density of states): 12 s on 16 vCPUs (Intel Xeon).", "Together these used 26 vCPU-minutes."]}}